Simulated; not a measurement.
{"formula": "NiIr2", "space_group": "C2/m", "property": "band gap", "method": {"name": "HSE06, without phonons or spin–orbit coupling", "program": "dft", "known_error": "In our tests HSE06 closed several narrow gaps, of up to 0.3 eV, and an optical one of 0.75 eV. A zero can also be false where the real crystal has a lower symmetry."}, "notes": ["The remaining notes are on the crystal's structure and ground state.", "r²SCAN can give a metal moments that are too large, or that the real one lacks, and can choose the wrong order."], "caution": "The crystal's structure or ground state is in some doubt; see the notes after the results.", "values": {"band_gap_eV": 0.0}, "structure": {"cell": {"a": 9.675, "b": 2.704, "c": 6.29, "beta": 105.87}, "sites": [["Ni", "4i", 0.1924, 0, 0.1366], ["Ir", "4i", 0.1404, 0, 0.5332], ["Ir", "4i", 0.4715, 0, 0.1888]], "relaxed_in": "r²SCAN", "starting_structure": "a calculated one from the Alexandria database"}, "ground_state": {"method": "r²SCAN", "program": "dft", "energy_above_hull_meV_per_atom": 78, "band_gap_eV": 0.0, "band_gap_with_spin_orbit_eV": 0.0, "magnetic_order": "antiferromagnetic", "kind_of_order_is_decided_in_this_method": false}, "notes_on_the_results": {"notes": ["The remaining notes are on the crystal's structure and ground state.", "Another structure of this formula, one from Alexandria in space group Immm, lies 71 meV per atom below the crystal.", "The magnetic order is undecided, since the lowest states are too close to rank with confidence."]}, "run_times": {"this_property": ["HSE06 single point with band energies (12 atoms, 120 k-points, bands at 7 k-points, spin-polarised): 95 s on 16 vCPUs (AMD EPYC).", "HSE06 single point (12 atoms, 120 k-points, spin-polarised): 55 s on 16 vCPUs (AMD EPYC).", "Together these used 40 vCPU-minutes."]}}